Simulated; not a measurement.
{"material": "Hf0.5Zr0.5O2 with Mg on 3.12% of the cation sites and compensating vacancies on 1.56% of the O sites, as a (001) film at 0% biaxial strain", "series": ["Hf0.5Zr0.5O2 with 1 X on cation sites and 1 anion vacancy, in a cell of 32 formula units, as a (001) film at 0% strain: the element X changes", "Fluorite oxides with 1 Mg on cation sites and 1 anion vacancy, in a cell of 32 formula units, as a (001) film at 0% strain: the host changes", "Hf0.5Zr0.5O2 with n Mg on cation sites and n anion vacancies, in a cell of 32 formula units, as a (001) film at 0% strain: the number n changes", "Hf0.5Zr0.5O2 with 1 Mg on cation sites and 1 anion vacancy, in a cell of 32 formula units, as a (001) film: the strain changes"], "method": "Plane-wave PAW DFT in our DFT code, with static nuclei, in a neutral periodic cell of 32 formula units, Zr16Hf15MgO63. Structures were searched with the learned potential PET-MAD, which also proposed the steps, and relaxed on r²SCAN+rVV10's forces at the k-point (¼, ¼, ¼). Values in r²SCAN, PBEsol and LDA are each relaxed again in that functional, on its own lattice, and HSE06's are single points on the r²SCAN+rVV10 structures. Energies, gaps and charges are taken on four k-points that include Γ, after a search for lower electronic states, which also tries spin in the main method, and in the others if the gap is narrow. A gap is between the last filled and the first empty level there, a defect's included. The smooth cutoff is centred at 570 eV, or 510 eV in HSE06. The film is a bulk cell with no surfaces, whose plane is held at this strain from the same composition's stress-free polar phase (positive is tensile). It can stretch and shear out of that plane. The polar phase's long axis is a, its polar and spacer layers alternate along b, and its polar axis is c. Space groups are those of the pure oxides. Each phase was tested for a plateau by relaxing its atoms further, towards 0.001 eV/Å, and then its cell if they moved, and any fall of over 0.5 meV per formula unit was kept. The cations are in one fixed quasi-random arrangement. Coordinations are Hoppe's effective ones, with their weighted bond lengths. PET-MAD tried each compensating vacancy or guest anion on each site in turn, separately in each stress-free phase. The search for the tetragonal phase leans against forms in which Hf and Zr lose their eighth bond, and of two searches for a sevenfold phase, one that keeps it whole is preferred to one that half collapses. Each rival phase is clamped to the same plane, in the lowest of the orientations that fit it best. The polar phase has the film's named orientation, and is listed again in its own lowest one, which is the fair match for its rivals. Lattices are in the first one's axes. The orientations that are tried follow the pure phase's shape and symmetry, so with dopants or vacancies an untried one can lie lower. The other methods keep the main one's orientations, which needn't be their lowest, as the functionals differ in how far they favour a denser one. A phase that wasn't found may last in an orientation that fits less well. Two cells' levels are lined up by the mean electrostatic potential at their O atoms. There is no vibrational, surface or interface energy.", "known_errors": ["The checks against measurements give mean differences, for r²SCAN+rVV10 unless another method is named. Our marks were set beforehand. A value's is in brackets, and changes between compositions or stresses have to be within 50% of their size, with 80% going the right way.", "The polar phase's lattice constants, against measured ones of HfO2 with Ce, Y or Zr and of ZrO2: 0.6% off on 16 values (mark 1%). This met our marks.", "The HSE06 gap, against a film of Hf0.5Zr0.5O2: 6% too high on 1 value (mark 10%). This met our marks.", "The tetragonal phase's energy over the monoclinic's at 0 K, against the heats of that change in hot HfO2 and ZrO2: 28% too high on 2 values (mark 30%); the change is 98% off. This missed our marks.", "Whether the dopants with which one lab found a high remanent polarisation (Y, La, Sr, Ba, Nd, Sm and Er) favour polar over monoclinic HfO2, at 6.25%, more than those with a low one (Al, Ga, In, Mg, Co and Ni): 42 of 42 pairs go the right way. This met our marks. The order within either group wasn't tested.", "Which way HfO2's phases move with more Y, Sr, Ba, Mg or Ce, against experiment: 5 of 6 go the right way. This met our marks. The wrong one is Mg's.", "Other dopants weren't checked, nor the effects of vacancies or strain.", "VASP's r²SCAN+rVV10 differs by 6% on 23 energies (of 36 meV per formula unit on average).", "In undoped crystals, on 33 energies (of 47 meV per formula unit on average), the differences from the RPA are 6% for r²SCAN+rVV10, 33% for r²SCAN, 13% for PBEsol, 35% for LDA and 50% for HSE06.", "A doped cell's stress-free phases are searched twice, the second time harder. So a lower form may remain.", "Another quasi-random arrangement of the dopants changed 84 energies between phases by 24% on average, and 28 meV per formula unit at most."], "energy_over_the_polar_phase_meV_per_formula_unit": {"monoclinic (P2₁/c)": {"r²SCAN+rVV10": -32.4, "r²SCAN": -45.9, "PBEsol": -48.0, "LDA": -37.0, "HSE06": -54.3, "methods_agree_on_the_sign": "yes"}, "antipolar orthorhombic (Pbca)": {"r²SCAN+rVV10": -12.0, "r²SCAN": -8.4, "PBEsol": -9.6, "LDA": -11.3, "HSE06": -6.8, "methods_agree_on_the_sign": "yes"}, "tetragonal (P4₂/nmc)": {"r²SCAN+rVV10": 43.5, "r²SCAN": 45.4, "PBEsol": 41.8, "LDA": 33.6, "HSE06": 44.0, "methods_agree_on_the_sign": "yes"}, "best-oriented polar": {"r²SCAN+rVV10": 0.0, "r²SCAN": 0.0, "PBEsol": 0.0, "LDA": 0.0, "HSE06": 0.0, "methods_agree_on_the_sign": "too close to tell"}}, "lowest_of_these": {"r²SCAN+rVV10": "monoclinic", "r²SCAN": "monoclinic", "PBEsol": "monoclinic", "LDA": "monoclinic", "HSE06": "monoclinic"}, "changes": {"from": "Hf0.5Zr0.5O2 with Mg on 3.12% of the cation sites and compensating vacancies on 1.56% of the O sites, stress-free", "the monoclinic (P2₁/c) phase's energy over that of the polar phase in the film's named orientation, in meV per formula unit": {"r²SCAN+rVV10": 5.7, "r²SCAN": 8.3, "PBEsol": 6.6, "LDA": 5.3, "HSE06": 11.1, "methods_agree_on_the_sign": "yes"}, "the antipolar orthorhombic (Pbca) phase's energy over that of the polar phase in the film's named orientation, in meV per formula unit": {"r²SCAN+rVV10": 1.4, "r²SCAN": 1.6, "PBEsol": 1.2, "LDA": 1.2, "HSE06": 0.6, "methods_agree_on_the_sign": "too close to tell"}, "the tetragonal (P4₂/nmc) phase's energy over that of the polar phase in the film's named orientation, in meV per formula unit": {"r²SCAN+rVV10": 5.9, "r²SCAN": 4.2, "PBEsol": 6.4, "LDA": 11.0, "HSE06": 4.7, "methods_agree_on_the_sign": "yes"}, "the polar phase's gap, in eV": {"r²SCAN+rVV10": 0.0, "r²SCAN": 0.0, "PBEsol": 0.0, "LDA": 0.0, "HSE06": 0.01, "methods_agree_on_the_sign": "too close to tell"}, "the polar phase's last filled and first empty levels, in eV": {"HSE06": [0.0, 0.0]}}, "phases": {"polar orthorhombic (Pca2₁)": {"search": "PET-MAD relaxed 17 starts, of which 17 kept this phase, and r²SCAN+rVV10 refined 1.", "r²SCAN+rVV10": {"a_b_c_A": [5.241, 5.038, 5.075], "angles_deg": [89.8, 90.1, 90.0], "volume_per_cation_site_A3": 33.5, "by_element": {"Mg": {"coordination": 5.5, "bond_A": 2.106, "bader_charge_e": 1.77}, "Hf": {"coordination": 6.7, "bond_A": 2.128, "bader_charge_e": 2.73}, "Zr": {"coordination": 6.7, "bond_A": 2.143, "bader_charge_e": 2.69}, "O": {"coordination": 3.4, "bond_A": 2.134, "bader_charge_e": -1.36}}, "mean_anion_shifts_from_fluorite_A": {"tetragonal_along_a": 0.343, "polar_along_c": 0.272, "antipolar_along_c": 0.271}, "mean_stress_in_the_plane_GPa": 0.0, "rms_shift_from_the_pure_phase_A": 0.08}, "r²SCAN": {"a_b_c_A": [5.258, 5.049, 5.089], "angles_deg": [89.8, 90.1, 90.0]}, "PBEsol": {"a_b_c_A": [5.234, 5.033, 5.068], "angles_deg": [89.8, 90.1, 90.0]}, "LDA": {"a_b_c_A": [5.188, 4.996, 5.026], "angles_deg": [89.8, 90.2, 90.0]}, "gap_eV": {"r²SCAN+rVV10": 4.1, "r²SCAN": 4.17, "PBEsol": 3.67, "LDA": 3.65, "HSE06": 5.26}, "lowest_sites_found": [{"what": "anion vacancy", "bonded_sites": ["Hf", "Mg", "Zr"], "nearest_dopant_A": 2.0}]}, "monoclinic (P2₁/c)": {"search": "PET-MAD relaxed 20 starts, of which 20 kept this phase, and r²SCAN+rVV10 refined 3.", "r²SCAN+rVV10": {"a_b_c_A": [5.241, 5.038, 5.267], "angles_deg": [98.7, 90.0, 90.0], "volume_per_cation_site_A3": 34.37, "by_element": {"Mg": {"coordination": 5.8, "bond_A": 2.12, "bader_charge_e": 1.77}, "Hf": {"coordination": 6.7, "bond_A": 2.123, "bader_charge_e": 2.72}, "Zr": {"coordination": 6.6, "bond_A": 2.135, "bader_charge_e": 2.68}, "O": {"coordination": 3.4, "bond_A": 2.129, "bader_charge_e": -1.35}}, "mean_stress_in_the_plane_GPa": -0.9}, "r²SCAN": {"a_b_c_A": [5.258, 5.049, 5.296], "angles_deg": [98.9, 90.0, 90.0]}, "PBEsol": {"a_b_c_A": [5.234, 5.033, 5.277], "angles_deg": [99.0, 90.0, 90.0]}, "LDA": {"a_b_c_A": [5.188, 4.996, 5.225], "angles_deg": [99.0, 90.0, 90.0]}, "gap_eV": {"r²SCAN+rVV10": 4.35, "r²SCAN": 4.33, "PBEsol": 3.77, "LDA": 3.78, "HSE06": 5.45}, "last_filled_and_first_empty_levels'_shifts_from_the_polar_phase_eV": {"HSE06": [-0.06, 0.13]}, "lowest_sites_found": [{"what": "anion vacancy", "bonded_sites": ["Hf", "Mg", "Zr"], "nearest_dopant_A": 2.1}]}, "antipolar orthorhombic (Pbca)": {"search": "PET-MAD relaxed 18 starts, of which 18 kept this phase, and r²SCAN+rVV10 refined 2.", "r²SCAN+rVV10": {"a_b_c_A": [5.241, 5.038, 5.066], "angles_deg": [90.0, 89.8, 90.0], "volume_per_cation_site_A3": 33.44, "by_element": {"Mg": {"coordination": 5.9, "bond_A": 2.132, "bader_charge_e": 1.77}, "Hf": {"coordination": 6.7, "bond_A": 2.13, "bader_charge_e": 2.73}, "Zr": {"coordination": 6.8, "bond_A": 2.151, "bader_charge_e": 2.69}, "O": {"coordination": 3.4, "bond_A": 2.139, "bader_charge_e": -1.36}}, "mean_stress_in_the_plane_GPa": 1.6}, "r²SCAN": {"a_b_c_A": [5.258, 5.049, 5.079], "angles_deg": [90.0, 89.8, 90.0]}, "PBEsol": {"a_b_c_A": [5.234, 5.033, 5.059], "angles_deg": [90.0, 89.8, 90.0]}, "LDA": {"a_b_c_A": [5.188, 4.996, 5.017], "angles_deg": [90.0, 89.8, 90.0]}, "gap_eV": {"r²SCAN+rVV10": 4.27, "r²SCAN": 4.32, "PBEsol": 3.79, "LDA": 3.78, "HSE06": 5.42}, "last_filled_and_first_empty_levels'_shifts_from_the_polar_phase_eV": {"HSE06": [-0.1, 0.06]}, "lowest_sites_found": [{"what": "anion vacancy", "bonded_sites": ["Hf", "Hf", "Mg"], "nearest_dopant_A": 2.0}]}, "tetragonal (P4₂/nmc)": {"search": "PET-MAD relaxed 17 starts, of which 17 kept this phase, and r²SCAN+rVV10 refined 1.", "r²SCAN+rVV10": {"a_b_c_A": [5.241, 5.038, 5.065], "angles_deg": [90.0, 90.5, 90.0], "volume_per_cation_site_A3": 33.43, "by_element": {"Mg": {"coordination": 4.5, "bond_A": 2.061, "bader_charge_e": 1.77}, "Hf": {"coordination": 6.4, "bond_A": 2.128, "bader_charge_e": 2.73}, "Zr": {"coordination": 6.5, "bond_A": 2.148, "bader_charge_e": 2.69}, "O": {"coordination": 3.2, "bond_A": 2.136, "bader_charge_e": -1.36}}, "mean_stress_in_the_plane_GPa": 0.9, "rms_shift_from_the_pure_phase_A": 0.13, "share_of_Hf_and_Zr_with_eight_bonds_of_those_that_vacancies_allow": 0.96}, "r²SCAN": {"a_b_c_A": [5.258, 5.049, 5.081], "angles_deg": [89.8, 90.7, 90.0]}, "PBEsol": {"a_b_c_A": [5.234, 5.033, 5.057], "angles_deg": [90.0, 90.6, 90.0]}, "LDA": {"a_b_c_A": [5.188, 4.996, 5.009], "angles_deg": [90.2, 90.4, 90.0]}, "gap_eV": {"r²SCAN+rVV10": 4.57, "r²SCAN": 4.6, "PBEsol": 4.1, "LDA": 4.1, "HSE06": 5.71}, "last_filled_and_first_empty_levels'_shifts_from_the_polar_phase_eV": {"HSE06": [-0.09, 0.36]}, "lowest_sites_found": [{"what": "anion vacancy", "bonded_sites": ["Hf", "Hf", "Mg", "Zr"], "nearest_dopant_A": 2.1}]}, "non-polar orthorhombic (Pbcn)": {"search": "PET-MAD relaxed 2 starts, of which 0 kept this phase, and r²SCAN+rVV10 refined 1.", "not_found": "In r²SCAN+rVV10 it relaxed to a structure nearer to the polar phase. It ended 0.08 Å rms from the pure polar phase, with 0 atoms over 0.7 Å from its sites, and 4% of the way to the antipolar phase. That end lies at +2.7 meV per formula unit from the polar phase."}, "best-oriented polar": {"search": "PET-MAD relaxed 18 starts, of which 18 kept this phase, and r²SCAN+rVV10 refined 2.", "r²SCAN+rVV10": {"a_b_c_A": [5.241, 5.038, 5.075], "angles_deg": [89.8, 90.1, 90.0], "volume_per_cation_site_A3": 33.5, "by_element": {"Mg": {"coordination": 5.5, "bond_A": 2.106, "bader_charge_e": 1.77}, "Hf": {"coordination": 6.7, "bond_A": 2.128, "bader_charge_e": 2.73}, "Zr": {"coordination": 6.7, "bond_A": 2.143, "bader_charge_e": 2.69}, "O": {"coordination": 3.4, "bond_A": 2.134, "bader_charge_e": -1.36}}, "mean_stress_in_the_plane_GPa": 0.0}, "r²SCAN": {"a_b_c_A": [5.258, 5.049, 5.089], "angles_deg": [89.8, 90.1, 90.0]}, "PBEsol": {"a_b_c_A": [5.234, 5.033, 5.068], "angles_deg": [89.8, 90.1, 90.0]}, "LDA": {"a_b_c_A": [5.188, 4.996, 5.026], "angles_deg": [89.8, 90.2, 90.0]}, "gap_eV": {"r²SCAN+rVV10": 4.1, "r²SCAN": 4.17, "PBEsol": 3.67, "LDA": 3.65, "HSE06": 5.26}, "last_filled_and_first_empty_levels'_shifts_from_the_polar_phase_eV": {"HSE06": [0.0, 0.0]}}}, "r²SCAN+rVV10_structure_of_the_polar_phase": {"cell_A": [[10.483, 0.0, 0.0], [0.0, 10.076, 0.0], [-0.025, 0.03, 10.15]], "fractional_positions": {"Mg": "0.0294 0.0294 0.0142", "Hf": "0.0167 0.0093 0.4971; 0.9848 0.2383 0.7501; 0.0173 0.5049 0.4967; 0.9852 0.7438 0.2509; 0.2666 0.2399 0.4998; 0.2674 0.7423 0.4992; 0.4833 0.2411 0.2506; 0.4842 0.2393 0.7485; 0.5108 0.5052 0.0021; 0.5164 0.5079 0.5019; 0.4816 0.7407 0.2511; 0.7376 0.0107 0.7483; 0.7695 0.2380 0.9978; 0.7671 0.2403 0.4994; 0.7480 0.7362 0.0115", "Zr": "0.9858 0.2399 0.2471; 0.0136 0.5119 0.0010; 0.9902 0.7353 0.7337; 0.2320 0.0082 0.2493; 0.2283 0.0091 0.7537; 0.2648 0.2414 0.9981; 0.2344 0.5094 0.2483; 0.2349 0.5054 0.7508; 0.2612 0.7469 0.9976; 0.5170 0.0102 0.9992; 0.5166 0.0099 0.4988; 0.4831 0.7422 0.7495; 0.7387 0.0113 0.2450; 0.7349 0.5035 0.2535; 0.7347 0.5059 0.7549; 0.7641 0.7421 0.5003", "O": "0.1375 0.1504 0.1293; 0.1174 0.1458 0.3774; 0.1322 0.1436 0.6242; 0.1218 0.1554 0.8735; 0.0646 0.4139 0.1800; 0.1832 0.4088 0.4301; 0.0663 0.4090 0.6785; 0.1843 0.4159 0.9348; 0.1307 0.6490 0.1243; 0.1171 0.6452 0.3749; 0.1349 0.6424 0.6212; 0.1110 0.6455 0.8719; 0.0671 0.9109 0.1886; 0.1848 0.9110 0.4337; 0.0641 0.9096 0.6755; 0.1629 0.9050 0.9253; 0.3866 0.1062 0.1244; 0.3672 0.1073 0.3748; 0.3838 0.1063 0.6245; 0.3681 0.1042 0.8745; 0.3183 0.3416 0.1808; 0.4336 0.3403 0.4316; 0.3169 0.3386 0.6797; 0.4338 0.3401 0.9260; 0.3823 0.6064 0.1254; 0.3667 0.6062 0.3759; 0.3843 0.6055 0.6246; 0.3628 0.6078 0.8761; 0.3187 0.8413 0.1784; 0.4336 0.8406 0.4287; 0.3145 0.8396 0.6801; 0.4311 0.8438 0.9286; 0.6343 0.1457 0.1235; 0.6186 0.1458 0.3734; 0.6339 0.1459 0.6244; 0.6184 0.1445 0.8738; 0.5650 0.4086 0.1812; 0.6824 0.4093 0.4330; 0.5671 0.4103 0.6829; 0.6845 0.4134 0.9351; 0.6276 0.6406 0.1309; 0.6145 0.6446 0.3782; 0.6355 0.6429 0.6294; 0.6095 0.6427 0.8810; 0.5720 0.9042 0.1748; 0.6848 0.9102 0.4273; 0.5688 0.9102 0.6797; 0.6951 0.9084 0.9279; 0.8841 0.1096 0.1220; 0.8682 0.1053 0.3741; 0.8838 0.1055 0.6219; 0.8673 0.1075 0.8708; 0.8168 0.3405 0.1770; 0.9309 0.3408 0.4282; 0.8151 0.3395 0.6789; 0.9288 0.3501 0.9217; 0.8789 0.6071 0.1254; 0.8665 0.6064 0.3762; 0.8852 0.6006 0.6247; 0.8657 0.6414 0.8784; 0.8219 0.8425 0.1699; 0.9337 0.8392 0.4308; 0.8209 0.8413 0.6825"}}, "run_times": ["one phase's search with PET-MAD, and its r²SCAN+rVV10 relaxations in our DFT code, 10 runs (95 atoms): 523 to 2,620 s each on 4 vCPUs (AMD EPYC).", "tighter r²SCAN+rVV10 relaxations of the phases in our DFT code, 6 runs (95 atoms): 86 to 187 s each on 8 vCPUs (AMD EPYC, Intel Xeon).", "one phase's r²SCAN+rVV10 relaxations in our DFT code as a clamped film, with starts and steps from PET-MAD, 6 runs (95 atoms): 247 to 685 s each on 8 vCPUs (Intel Xeon).", "r²SCAN+rVV10 single points in our DFT code, with a search for lower electronic states and Bader charges (95 atoms): 1,885 s on 8 vCPUs (Intel Xeon).", "the phases, bands and saddle relaxed again in r²SCAN, in our DFT code, with steps from PET-MAD (95 atoms): 4,324 s on 8 vCPUs (Intel Xeon).", "tighter r²SCAN relaxations of the phases in our DFT code (95 atoms): 776 s on 8 vCPUs (Intel Xeon).", "r²SCAN single points in our DFT code, with a search for lower electronic states (95 atoms): 826 s on 8 vCPUs (AMD EPYC).", "the phases, bands and saddle relaxed again in PBEsol, in our DFT code, with steps from PET-MAD (95 atoms): 2,693 s on 8 vCPUs (Intel Xeon).", "tighter PBEsol relaxations of the phases in our DFT code (95 atoms): 276 s on 8 vCPUs (AMD EPYC).", "PBEsol single points in our DFT code, with a search for lower electronic states (95 atoms): 257 s on 8 vCPUs (Intel Xeon).", "the phases, bands and saddle relaxed again in LDA, in our DFT code, with steps from PET-MAD (95 atoms): 3,088 s on 8 vCPUs (Intel Xeon).", "tighter LDA relaxations of the phases in our DFT code (95 atoms): 223 s on 8 vCPUs (AMD EPYC).", "LDA single points in our DFT code, with a search for lower electronic states (95 atoms): 214 s on 8 vCPUs (AMD EPYC).", "HSE06 single points in our DFT code, with a search for lower electronic states (95 atoms): 2,662 s on 16 vCPUs (Intel Xeon)."]}